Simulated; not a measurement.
{"formula": "Ti6GaN", "space_group": "R-3", "property": "surface energy and work function", "of": {"face": "(1 0 -1 1)", "terminations": ["Ga, with Ti at 0.83 Å beneath it as cut", "Ti, with Ti at 0.41 Å and Ti at 1.14 Å beneath it as cut"]}, "method": {"name": "r²SCAN on a slab", "program": "dft", "known_error": "In our r²SCAN tests on four faces of Fe and Ni, work functions were 0.25 to 1.0 eV too low, and Fe's mean surface energy matched measurement; other magnets' are untested."}, "notes": ["The slab was started in the crystal's magnetic order, and no other was tried at the face.", "The surface stress is rough: in our test on one face of a metal, it went from 0.8 to 1.9 N/m with the mesh and the thickness.", "The cut breaks 27.9 Ti–Ti (2.73 to 3.43 Å) and 23.9 Ti–Ga (2.81 to 2.94 Å) bonds per nm², for the two new faces together.", "The slab's two sides differ, so its energy and stress are their means, and any pair of numbers is in the order of the terminations.", "The slab is bare and stoichiometric. A learned potential (PET-OMat) chose its cut and starting positions, from which r²SCAN relaxed it, with its middle held. A reconstruction may have been missed, and no other thickness was tried."], "caution": "Some of these results are doubtful; see the notes after them.", "structure": {"cell": {"a": 7.777, "c": 6.963}, "sites": [["Ti", "18f", 0.0837, 0.2527, 0.6596], ["Ga", "3a", 0, 0, 0], ["N", "3b", 0, 0, 0.5]], "relaxed_in": "r²SCAN", "starting_structure": "a calculated one from the Alexandria database", "slab": {"atoms": 48, "thickness_A": 14.5, "surface_cell": {"a": 6.46, "b": 7.78, "gamma": 90.0}}}, "values": {"mean_surface_energy_J_per_m2": 2.15, "work_function_eV": [4.34, 3.44], "mean_tensile_surface_stress_averaged_over_directions_N_per_m": 1.7, "outer_atoms_move_out_from_slab_middle_A": [{"Ga": -0.3}, {"Ti": -0.1}]}, "ground_state": {"method": "r²SCAN", "program": "dft", "energy_above_hull_meV_per_atom": 66, "magnetic_order": "antiferromagnetic", "kind_of_order_is_decided_in_this_method": false}, "notes_on_the_results": {"notes": ["Those differ slightly, which adds to the error of any difference between the runs, and can by itself fail a check.", "Another cut of this face gives 2.15 J/m².", "The remaining notes are on the crystal's structure and ground state.", "The magnetic order is undecided, since the lowest states are too close to rank with confidence. DFT often gives a metal weak moments that the real one lacks, so this one's may not be real."]}, "run_times": {"this_property": ["The learned potential PET-OMat, first guess at the structure, which DFT may not use (16 atoms): 9 s on 4 vCPUs (Intel Xeon).", "The learned potential PET-OMat, screening and relaxations of candidate slabs, 4 runs: from 77 s (at most 96 atoms, 1 face) to 4.8 min (at most 96 atoms, 12 faces) on 16 vCPUs (AMD EPYC), summing to 9.2 min.", "r²SCAN relaxation in a fixed cell, with its SCF unconverged (80 atoms, 12 k-points, spin-polarised, cell with vacuum): 25 min on 16 vCPUs (AMD EPYC).", "r²SCAN relaxation in a fixed cell (80 atoms, 12 k-points, spin-polarised, cell with vacuum, 6 steps): 4.4 h on 32 vCPUs (Intel Xeon).", "r²SCAN single point, 2 runs (spin-polarised): 3.6 min (80 atoms, 27 k-points, cell with vacuum) and 5.0 min (16 atoms, 864 k-points) on 16 vCPUs (AMD EPYC).", "r²SCAN single point (16 atoms, 882 k-points, spin-polarised): 6 s on one H100 GPU.", "r²SCAN relaxation in a fixed cell, 2 runs (48 atoms, spin-polarised, cell with vacuum): 6.0 min (24 k-points, 10 steps) and 6.9 min (30 k-points, 6 steps) on 16 vCPUs (Intel Xeon).", "r²SCAN relaxation in a fixed cell (96 atoms, 18 k-points, spin-polarised, cell with vacuum, 6 steps): 17 min on 32 vCPUs (Intel Xeon).", "r²SCAN single point, 5 runs (spin-polarised): from 2.1 min (16 atoms, 918 k-points) to 30 min (96 atoms, 36 k-points, cell with vacuum) on 16 vCPUs (Intel Xeon), summing to 51 min.", "Together these used 179 vCPU-hours and 6 s of an H100.", "These runs were for 4 cuts of its faces together."]}}